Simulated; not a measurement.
{"material": "amorphous SiO₂/largely crystalline HfO₂ with an oxide layer of 75% La and 25% Tl", "family": "dipole layers between amorphous silica and largely crystalline hafnia", "design": {"dopant": "Tl", "codopant": "La", "share": 75}, "added_cations_1e14_per_cm2": {"La": 5.44, "Tl": 1.81}, "method": "Learned potentials made this structure. NEP89 quenched the two films, and PET-MAD relaxed them, and then, with every mass set to 25 u, melted the middle of the stack at 5000 K, held it at 3200 K for 4.5 ps, cooled it to 1400 K in 9 ps and then to 100 K, and relaxed it. r²SCAN at 500 eV (PAW, Γ point, dipole correction) then relaxed it for up to 12 steps, towards 0.12 eV/Å. Atoms tagged 0 stayed where the potentials put them, and those tagged 2 moved as one body. The undoped stacks' and crystalline oxides' values were calculated beforehand in the DFT code, with the same PAW files. A threshold shift is the vacuum step of a blank, which is the same stack with a layer of HfO₂, less this stack's.", "check_against_measurements": "This method missed its check: for six elements, differences between mean shifts were 0.32 V off, where 0.25 was allowed and predicting no change gives 0.44. That supports a large change's direction, and not its size. The other quantities are unchecked. No measured shift was compared for Tl.", "limits": "There is no silicon channel, gate metal or fixed charge, and the layer was put at the interface by hand. The potentials have no explicit long-range electrostatics. PET-MAD's energies favour large dipoles more than r²SCAN's do, so it probably exaggerates differences between layers. The slab's free faces can set its gap. The melt's height is fixed by an assumed volume for each oxide, which the added thickness mostly repeats.", "note": "This is one small glass. Its step scatters from glass to glass by 0.6 to 1.2 V, depending on the layer, so only the mean of many is a prediction. A state's shares are as the DFT code divides it among the atoms, and another division would give other shares.", "zero_of_the_shifts": "The blank only adds HfO₂ to HfO₂, which should shift nothing, yet its vacuum step lies 0.26 ± 0.05 V from that of the stack with no layer, for an unknown cause. So the zero of these shifts is unsure by about that much, and those from the blank were mostly more negative than the measured ones.", "threshold_shift_of_all_cells_V": {"mean": -0.825, "standard_error": 0.069, "cells": 127, "mean_from_the_stack_with_no_layer": -0.556}, "r2SCAN": {"vacuum_step_hafnia_less_silica_eV": -1.037, "slab_gap_eV": 3.983, "highest_filled_state_shares": {"Si": 0.01, "O": 0.93, "Hf": 0.02, "La": 0.03, "Tl": 0.01}, "lowest_empty_state_shares": {"Si": 0.0, "O": 0.42, "Hf": 0.54, "La": 0.03, "Tl": 0.01}, "threshold_shift_V": -0.816, "largest_force_left_eV_per_angstrom": 0.106, "dopants": {"La": {"effective_coordination_number": 4.94, "oxygen_bond_angstrom": 2.407, "share_of_its_oxygens_on_Si": 0.61, "share_of_its_oxygens_on_Hf": 0.57}, "Tl": {"effective_coordination_number": 7.09, "oxygen_bond_angstrom": 2.98, "share_of_its_oxygens_on_Si": 0.35, "share_of_its_oxygens_on_Hf": 0.65}}, "Si_O_Si_bridges": 40, "oxygens_on_one_Si": 16, "O_O_bonds": 0}, "structure_from_the_learned_potentials": {"cell_angstrom": [10.5, 10.5, 29.0], "elements": "Si Si Si O O O O O Si O O O O O O O O O Si O Si O O O Si O O O O O Si O Si O O Si Si O Si Si Si O O O Si O O O Si O O Si O Si Si O O O O O O O O Si O O O Si Si O Si Si Hf O O Hf Hf O Hf O O O O O O Hf O Hf O Hf Hf O O Hf Hf O O O O Hf O O Hf O O O O Hf Hf Hf O Hf O O O O O Hf O O O O O Hf O Hf Hf O Hf O O O Hf O Hf O O O O O Hf O O O La O Tl O O Tl La La O La O O La La O O O O", "tags": "101000110010010110110100101010110101100011110110011011010001100101011000122122212221121222221212122211121121112211112121112121221111222221211121111111111111111111", "positions_angstrom": [[5.138, 7.948, 11.332], [5.356, 6.507, 5.685], [5.511, 1.608, 9.009], [4.18, 5.397, 5.524], [1.628, 4.806, 5.452], [1.114, 8.47, 7.619], [4.634, 2.446, 10.085], [6.256, 6.959, 11.917], [8.049, 5.33, 5.896], [6.78, 2.412, 8.349], [1.797, 10.278, 12.267], [6.089, 2.103, 5.832], [2.906, 4.525, 7.748], [3.36, 7.524, 17.114], [0.042, 10.028, 5.82], [0.08, 5.14, 11.771], [3.634, 7.737, 11.826], [6.75, 5.894, 5.091], [3.024, 5.56, 8.987], [5.544, 9.541, 11.792], [1.043, 8.726, 6.026], [5.368, 7.967, 9.674], [2.514, 9.02, 5.467], [9.442, 9.755, 8.153], [0.764, 1.696, 9.3], [4.476, 9.098, 7.371], [9.651, 3.014, 15.102], [7.927, 3.803, 6.405], [7.869, 5.056, 18.489], [8.487, 1.21, 6.602], [0.348, 4.692, 10.278], [2.111, 0.814, 9.69], [0.017, 8.71, 8.776], [2.502, 5.103, 14.147], [3.513, 2.834, 5.811], [3.336, 8.571, 15.825], [1.234, 10.438, 10.806], [0.571, 7.324, 5.366], [4.574, 1.642, 6.184], [4.758, 7.742, 8.205], [8.186, 3.556, 14.824], [10.401, 0.918, 10.497], [6.144, 0.245, 9.59], [7.364, 1.163, 11.661], [0.358, 5.767, 5.805], [0.789, 3.249, 9.691], [0.777, 8.983, 10.181], [5.62, 6.753, 7.267], [9.351, 6.058, 8.331], [1.626, 5.656, 9.829], [9.348, 5.0, 9.549], [4.083, 9.208, 5.79], [4.225, 5.043, 9.972], [3.511, 3.826, 13.906], [9.804, 0.37, 7.024], [9.578, 7.43, 9.15], [4.896, 7.964, 5.065], [0.142, 5.61, 7.426], [4.504, 1.344, 7.789], [8.024, 9.192, 11.013], [6.24, 3.752, 11.492], [0.369, 1.413, 7.728], [4.37, 0.25, 5.366], [4.686, 3.822, 10.967], [9.456, 5.36, 5.07], [5.258, 1.766, 12.982], [3.315, 7.041, 8.371], [6.584, 2.406, 12.404], [6.836, 10.253, 10.988], [8.207, 6.273, 7.217], [3.06, 4.377, 6.124], [7.349, 2.369, 6.813], [2.111, 5.937, 16.129], [9.863, 5.12, 23.878], [6.366, 7.927, 23.934], [8.215, 0.219, 19.674], [1.116, 9.078, 23.503], [9.865, 10.37, 23.88], [8.114, 3.828, 23.507], [6.226, 0.622, 15.629], [1.115, 7.608, 22.112], [1.113, 5.084, 21.92], [2.864, 5.12, 23.874], [4.858, 8.648, 15.226], [7.815, 8.498, 14.99], [2.865, 1.244, 22.404], [1.044, 1.82, 17.852], [8.117, 9.077, 23.507], [6.362, 2.678, 23.935], [6.364, 1.241, 22.409], [1.114, 3.828, 23.502], [8.112, 2.357, 22.121], [9.932, 1.114, 20.317], [2.866, 6.494, 22.404], [8.128, 3.821, 19.951], [4.623, 10.334, 21.922], [8.82, 8.88, 19.573], [2.866, 7.93, 23.93], [4.62, 5.084, 21.922], [4.615, 3.828, 23.505], [3.782, 8.931, 19.612], [2.92, 6.415, 20.263], [1.161, 5.465, 19.804], [8.115, 7.607, 22.118], [0.262, 5.864, 15.499], [10.322, 3.774, 19.631], [8.114, 5.081, 21.924], [8.154, 7.116, 18.971], [6.512, 1.627, 17.333], [9.095, 6.925, 15.158], [4.617, 7.608, 22.116], [9.862, 1.242, 22.407], [2.16, 3.999, 16.577], [2.878, 1.212, 20.245], [4.554, 5.429, 18.378], [7.477, 10.355, 17.786], [8.114, 10.332, 21.925], [4.492, 4.037, 19.739], [6.364, 5.118, 23.881], [8.068, 2.208, 18.714], [6.347, 6.836, 20.201], [6.362, 0.764, 20.285], [1.113, 10.333, 21.92], [6.539, 9.231, 16.233], [9.868, 7.93, 23.93], [4.501, 0.179, 19.758], [4.618, 9.078, 23.505], [1.112, 2.357, 22.113], [1.096, 2.157, 19.738], [6.21, 7.712, 17.74], [6.266, 3.588, 20.431], [9.832, 6.4, 20.216], [6.366, 6.492, 22.408], [4.615, 2.359, 22.115], [9.864, 6.493, 22.406], [6.365, 10.368, 23.883], [2.866, 10.371, 23.873], [2.972, 2.326, 14.3], [2.863, 2.68, 23.928], [4.802, 0.453, 17.843], [4.695, 7.29, 19.089], [2.453, 3.744, 19.768], [9.865, 2.68, 23.932], [8.01, 5.226, 14.874], [3.089, 1.889, 16.61], [5.052, 2.989, 18.025], [9.428, 0.255, 13.391], [3.704, 3.926, 12.248], [7.673, 2.959, 13.443], [1.034, 8.885, 19.449], [3.852, 0.132, 13.447], [10.348, 3.853, 17.044], [4.755, 4.194, 14.909], [5.978, 5.114, 16.539], [9.843, 7.456, 13.328], [1.105, 5.94, 17.943], [8.435, 6.974, 11.572], [1.694, 6.774, 12.706], [8.891, 7.197, 17.151], [7.259, 3.172, 16.137], [2.347, 7.692, 14.852], [2.84, 10.115, 15.78]]}, "structure_after_r2SCAN": {"cell_angstrom": [10.5, 10.5, 29.0], "elements": "Si Si Si O O O O O Si O O O O O O O O O Si O Si O O O Si O O O O O Si O Si O O Si Si O Si Si Si O O O Si O O O Si O O Si O Si Si O O O O O O O O Si O O O Si Si O Si Si Hf O O Hf Hf O Hf O O O O O O Hf O Hf O Hf Hf O O Hf Hf O O O O Hf O O Hf O O O O Hf Hf Hf O Hf O O O O O Hf O O O O O Hf O Hf Hf O Hf O O O Hf O Hf O O O O O Hf O O O La O Tl O O Tl La La O La O O La La O O O O", "tags": "101000110010010110110100101010110101100011110110011011010001100101011000122122212221121222221212122211121121112211112121112121221111222221211121111111111111111111", "positions_angstrom": [[5.142, 7.98, 11.313], [5.356, 6.507, 5.685], [5.513, 1.605, 8.999], [4.18, 5.397, 5.524], [1.628, 4.806, 5.452], [1.114, 8.47, 7.619], [4.642, 2.445, 10.076], [6.232, 6.982, 11.932], [8.049, 5.33, 5.896], [6.78, 2.412, 8.349], [1.83, 10.303, 12.24], [6.089, 2.103, 5.832], [2.906, 4.525, 7.748], [3.45, 7.632, 17.035], [0.042, 10.028, 5.82], [0.067, 5.149, 11.763], [3.623, 7.802, 11.756], [6.75, 5.894, 5.091], [3.034, 5.56, 8.981], [5.573, 9.571, 11.76], [1.043, 8.726, 6.026], [5.394, 7.968, 9.659], [2.514, 9.02, 5.467], [9.442, 9.755, 8.153], [0.77, 1.697, 9.295], [4.476, 9.098, 7.371], [9.802, 3.222, 14.91], [7.927, 3.803, 6.405], [7.927, 5.122, 18.403], [8.487, 1.21, 6.602], [0.351, 4.691, 10.279], [2.123, 0.818, 9.661], [0.017, 8.71, 8.776], [2.566, 5.172, 14.08], [3.513, 2.834, 5.811], [3.445, 8.657, 15.732], [1.254, 10.444, 10.783], [0.571, 7.324, 5.366], [4.574, 1.642, 6.184], [4.758, 7.742, 8.205], [8.31, 3.683, 14.652], [10.412, 0.91, 10.482], [6.138, 0.226, 9.546], [7.402, 1.18, 11.568], [0.358, 5.767, 5.805], [0.787, 3.25, 9.686], [0.793, 8.984, 10.171], [5.62, 6.753, 7.267], [9.351, 6.058, 8.331], [1.642, 5.645, 9.836], [9.348, 4.992, 9.537], [4.083, 9.208, 5.79], [4.272, 5.053, 9.916], [3.589, 3.912, 13.851], [9.804, 0.37, 7.024], [9.585, 7.428, 9.145], [4.896, 7.964, 5.065], [0.142, 5.61, 7.426], [4.504, 1.344, 7.789], [8.043, 9.198, 10.951], [6.312, 3.78, 11.379], [0.369, 1.413, 7.728], [4.37, 0.25, 5.366], [4.741, 3.844, 10.916], [9.456, 5.36, 5.07], [5.329, 1.841, 12.901], [3.315, 7.041, 8.371], [6.66, 2.445, 12.307], [6.86, 10.261, 10.934], [8.207, 6.273, 7.217], [3.06, 4.377, 6.124], [7.349, 2.369, 6.813], [2.202, 6.036, 16.047], [9.932, 5.177, 23.762], [6.435, 7.984, 23.817], [8.285, 0.31, 19.544], [1.185, 9.135, 23.386], [9.934, 10.427, 23.763], [8.182, 3.885, 23.391], [6.309, 0.739, 15.512], [1.184, 7.665, 21.996], [1.182, 5.141, 21.804], [2.932, 5.178, 23.758], [4.972, 8.73, 15.15], [7.972, 8.692, 14.9], [2.934, 1.302, 22.288], [1.07, 1.909, 17.748], [8.185, 9.134, 23.391], [6.43, 2.735, 23.818], [6.433, 1.298, 22.293], [1.183, 3.885, 23.386], [8.181, 2.414, 22.004], [10.009, 1.179, 20.202], [2.934, 6.551, 22.288], [8.186, 3.901, 19.864], [4.692, 10.391, 21.805], [8.899, 8.968, 19.4], [2.934, 7.988, 23.813], [4.689, 5.142, 21.806], [4.684, 3.885, 23.388], [3.855, 9.038, 19.491], [2.999, 6.483, 20.144], [1.227, 5.547, 19.688], [8.184, 7.664, 22.002], [0.366, 6.076, 15.368], [10.388, 3.859, 19.536], [8.183, 5.138, 21.808], [8.188, 7.195, 18.881], [6.608, 1.763, 17.194], [9.17, 7.03, 15.031], [4.686, 7.666, 22.0], [9.931, 1.299, 22.29], [2.178, 4.09, 16.47], [2.934, 1.289, 20.12], [4.624, 5.545, 18.218], [7.561, 10.482, 17.654], [8.183, 10.389, 21.808], [4.566, 4.155, 19.581], [6.433, 5.175, 23.765], [8.15, 2.297, 18.614], [6.401, 6.887, 20.091], [6.441, 0.819, 20.178], [1.182, 10.39, 21.804], [6.648, 9.358, 16.13], [9.937, 7.987, 23.814], [4.572, 0.28, 19.646], [4.687, 9.135, 23.388], [1.181, 2.414, 21.997], [1.16, 2.247, 19.626], [6.289, 7.859, 17.67], [6.316, 3.648, 20.312], [9.896, 6.486, 20.106], [6.435, 6.549, 22.292], [4.684, 2.416, 21.998], [9.933, 6.55, 22.29], [6.434, 10.425, 23.767], [2.935, 10.428, 23.756], [3.06, 2.41, 14.244], [2.932, 2.737, 23.812], [4.902, 0.592, 17.752], [4.746, 7.393, 18.963], [2.534, 3.825, 19.623], [9.934, 2.737, 23.815], [8.09, 5.352, 14.639], [3.14, 1.994, 16.546], [5.159, 3.124, 17.87], [9.402, 0.128, 13.313], [3.783, 3.991, 12.203], [7.764, 2.998, 13.326], [1.076, 9.01, 19.401], [3.9, 0.217, 13.38], [10.378, 3.948, 16.936], [4.83, 4.3, 14.847], [6.115, 5.248, 16.415], [9.878, 7.574, 13.184], [1.163, 6.022, 17.832], [8.404, 6.975, 11.528], [1.694, 6.821, 12.657], [8.83, 7.171, 17.012], [7.445, 3.304, 16.015], [2.475, 7.777, 14.753], [2.947, 10.2, 15.702]]}, "run_times": ["melt and quench of 2 cells with the learned potential PET-MAD, 64 runs (162 atoms): 4,202 to 8,250 s each on 4 vCPUs (AMD EPYC).", "r²SCAN relaxation, 127 runs (162 atoms): 141 to 1,299 s each on 16 vCPUs (AMD EPYC, Intel Xeon).", "HSE06 single point, 4 runs (162 atoms): 503 to 770 s each on 16 vCPUs (AMD EPYC, Intel Xeon)."]}